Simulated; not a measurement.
{"formula": "Y7AuSe5", "space_group": "Cmcm", "property": "plasma frequency and Fermi velocity", "method": {"name": "r²SCAN+rVV10", "program": "The DFT code and BoltzTraP2 26.3.1", "known_error": "In our tests on 28 metals, its plasma frequencies missed the measured ones by 13% in the median and were mostly too high, most of all in the magnets Fe and FeSn, at 1.7 and 2.6 times the measured."}, "notes": ["BoltzTraP2 interpolated the bands from 1170 irreducible k-points. The sums over the Fermi surface are at 300 K, without spin–orbit coupling. The plasma frequency is Drude's, unscreened. All electrons are taken to have one mean free path λ, which isn't calculated. Correlations that make electrons heavier are left out."], "structure": {"cell": {"a": 3.995, "b": 13.283, "c": 24.248}, "sites": [["Y", "4c", 0, 0.4661, 0.25], ["Y", "8f", 0, 0.0895, 0.6135], ["Y", "8f", 0, 0.1938, 0.1796], ["Y", "8f", 0, 0.3621, 0.5371], ["Au", "4c", 0, 0.8012, 0.25], ["Se", "4a", 0, 0, 0], ["Se", "8f", 0, 0.2773, 0.0714], ["Se", "8f", 0, 0.4477, 0.6426]], "relaxed_in": "r²SCAN+rVV10", "starting_structure": "a calculated one from the Alexandria database"}, "values": {"plasma_frequency_eV": 2.78, "rms_fermi_velocity_1e5_m_per_s": 3.75, "resistivity_times_mean_free_path_1e-16_ohm_m2": 25.5, "lowest_plasma_frequency_eV": 2.12, "highest_plasma_frequency_eV": 3.37, "resistivity_times_mean_free_path_along_best_axis_1e-16_ohm_m2": 18.5, "resistivity_times_mean_free_path_along_worst_axis_1e-16_ohm_m2": 38.4}, "ground_state": {"method": "r²SCAN+rVV10", "program": "dft", "energy_above_hull_meV_per_atom": 14, "magnetic_order": "none"}, "notes_on_the_results": {"notes": ["The plasma frequency is 3.37 eV along a, 2.72 along b and 2.12 along c, with a root mean square of 2.78. On their own k-mesh, these sums have 0.52 states per eV and atom at the Fermi level.", "The resistivity times λ is 18.5 × 10⁻¹⁶ Ω m² along a, 26.8 along b and 38.4 along c, with a harmonic mean of 25.5."]}, "run_times": {"this_property": ["r²SCAN+rVV10 single point with band energies, 10 runs (26 atoms, 80 k-points): from 63 s (bands at 44 k-points) to 6.2 min (bands at 320 k-points) on 16 vCPUs, summing to 32 min.", "BoltzTraP2, band interpolation and Boltzmann transport, 5 runs (26 atoms, 12 bands): from 3 s (44 irreducible k-points) to 11 s (1,170 irreducible k-points) on 4 vCPUs (Intel Xeon), summing to 24 s.", "Together these used 8.5 vCPU-hours."]}}